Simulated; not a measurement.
{"material": "amorphous B₀.₇In₀.₃O₁.₅ on GaN", "family": "amorphous insulators on GaN and silicon carbide", "design": {"channel": "GaN", "host": "B", "guest": "In", "share": 0.3, "nitrogen": 0}, "what": "one periodic stack of amorphous B₀.₇In₀.₃O₁.₅ and GaN(0001), with two interfaces", "formula": "Ga120In16B38H18N120O90", "method": "Quenched from the melt with the learned potential PET-MAD, and partly relaxed in r²SCAN with the channel's inner planes held. The barriers use this stack's line-up, HSE06 edges for the channel, and dielectric-dependent PBE0 edges for the vibrating glass. The channel is two mirrored halves, whose backs are capped with hydrogen and face each other across a gap.", "check_against_measurements": {"summary": "Barriers for holes were compared with 18 photoemission values from three groups, mostly of simple oxides on GaN. A change of insulator within one group's values was 0.63 eV off, against 1.03 eV for predicting no change, but among the metal oxides alone it was hardly better than predicting no change. Barriers for electrons failed the same check (1.6 eV off, no better than no change), and oxynitrides, the interface's own dipole and the other properties are unchecked.", "properties": {"barrier for holes": {"bar": "missed, with an error in a change of 0.63 eV, where 0.5 was allowed and predicting no change gives 1.03", "least_change_taken_as_resolved": "0.65 eV"}}, "failed": {"barrier for electrons": "an error in a change of 1.63 eV, against a bar of 0.50 and 1.60 for predicting no change"}}, "known_limit": "Against 12 measured cases on GaN and SiC, ten of this method's conduction edges were within about 0.8 eV, as often high as low. MgO's was about 3 eV too low, and that of an oxide of Al and Ti 1.5 eV too high. So a change in the barrier for electrons between insulators was no better than predicting none.", "caveats": ["By our own rule, a cell is partly crystallised if its cations' strongest Bragg peak is over half a perfect crystal's. Glassy ones have 0.15 to 0.4 of it, and some lie between.", "The hybrid's gaps of these glasses can miss those of real films by about 2 eV either way. Silica's is 9.9 eV against a measured 8.9 (Afanas'ev and Stesmans, 2000), and MgO's barriers on GaN are 2.3 eV for holes and 0.1 for electrons, against a measured 1.2 and 2.8 (Supardan and colleagues, 2019)."], "quench_ps": 13.8, "partly_crystallised": false, "strongest_bragg_peak_of_the_cations": 0.139, "barriers_ev": {"electrons": 0.706, "holes": 2.487}, "r2scan_gap_at_one_k_point_ev": 1.831, "largest_force_left_ev_angstrom": 0.082, "structure_from_learned_potential": {"lattice_angstrom": [[9.567, 5.524, 0.0], [-9.567, 5.524, 0.0], [0.0, 0.0, 48.375]], "sites_fractional": [["Ga", 0.9974, 0.4965, 0.5823], ["Ga", 0.1593, 0.8397, 0.5821], ["Ga", 0.9963, 0.9986, 0.5767], ["Ga", 0.1601, 0.3337, 0.5801], ["Ga", 0.3284, 0.6696, 0.5812], ["Ga", 0.3269, 0.1673, 0.5787], ["Ga", 0.4881, 0.49, 0.5806], ["Ga", 0.6607, 0.8273, 0.5734], ["Ga", 0.4937, 0.9963, 0.582], ["Ga", 0.6599, 0.3288, 0.5808], ["Ga", 0.8259, 0.665, 0.5822], ["Ga", 0.8312, 0.1624, 0.5801], ["N", 0.1602, 0.6711, 0.5683], ["N", 0.3284, 0.9995, 0.5673], ["N", 0.1595, 0.1675, 0.5655], ["N", 0.3282, 0.5025, 0.5672], ["N", 0.4969, 0.8326, 0.5661], ["N", 0.4972, 0.3305, 0.5655], ["N", 0.6567, 0.658, 0.5668], ["N", 0.8275, 0.994, 0.5653], ["N", 0.6627, 0.1612, 0.5681], ["N", 0.8302, 0.4996, 0.569], ["N", 0.9908, 0.8288, 0.5665], ["N", 0.9919, 0.3302, 0.5661], ["Ga", 0.1652, 0.6673, 0.5276], ["Ga", 0.3325, 0.9996, 0.527], ["Ga", 0.1667, 0.168, 0.5258], ["Ga", 0.3329, 0.5007, 0.5269], ["Ga", 0.4978, 0.8333, 0.5258], ["Ga", 0.5002, 0.333, 0.5261], ["Ga", 0.6656, 0.6636, 0.526], ["Ga", 0.8336, 0.0007, 0.5251], ["Ga", 0.6659, 0.1658, 0.5273], ["Ga", 0.8336, 0.4999, 0.5278], ["Ga", 0.9992, 0.8317, 0.5264], ["Ga", 0.9992, 0.3335, 0.5265], ["N", 0.0, 0.5, 0.5131], ["N", 0.1667, 0.8333, 0.5131], ["N", 0.0, 0.0, 0.5131], ["N", 0.1667, 0.3333, 0.5131], ["N", 0.3333, 0.6667, 0.5131], ["N", 0.3333, 0.1667, 0.5131], ["N", 0.5, 0.5, 0.5131], ["N", 0.6667, 0.8333, 0.5131], ["N", 0.5, 0.0, 0.5131], ["N", 0.6667, 0.3333, 0.5131], ["N", 0.8333, 0.6667, 0.5131], ["N", 0.8333, 0.1667, 0.5131], ["Ga", 0.0, 0.5, 0.4726], ["Ga", 0.1667, 0.8333, 0.4726], ["Ga", 0.0, 0.0, 0.4726], ["Ga", 0.1667, 0.3333, 0.4726], ["Ga", 0.3333, 0.6667, 0.4726], ["Ga", 0.3333, 0.1667, 0.4726], ["Ga", 0.5, 0.5, 0.4726], ["Ga", 0.6667, 0.8333, 0.4726], ["Ga", 0.5, 0.0, 0.4726], ["Ga", 0.6667, 0.3333, 0.4726], ["Ga", 0.8333, 0.6667, 0.4726], ["Ga", 0.8333, 0.1667, 0.4726], ["N", 0.1667, 0.6667, 0.4594], ["N", 0.3333, 1.0, 0.4594], ["N", 0.1667, 0.1667, 0.4594], ["N", 0.3333, 0.5, 0.4594], ["N", 0.5, 0.8333, 0.4594], ["N", 0.5, 0.3333, 0.4594], ["N", 0.6667, 0.6667, 0.4594], ["N", 0.8333, 1.0, 0.4594], ["N", 0.6667, 0.1667, 0.4594], ["N", 0.8333, 0.5, 0.4594], ["N", 0.0, 0.8333, 0.4594], ["N", 1.0, 0.3333, 0.4594], ["Ga", 0.1667, 0.6667, 0.4189], ["Ga", 0.3333, 1.0, 0.4189], ["Ga", 0.1667, 0.1667, 0.4189], ["Ga", 0.3333, 0.5, 0.4189], ["Ga", 0.5, 0.8333, 0.4189], ["Ga", 0.5, 0.3333, 0.4189], ["Ga", 0.6667, 0.6667, 0.4189], ["Ga", 0.8333, 1.0, 0.4189], ["Ga", 0.6667, 0.1667, 0.4189], ["Ga", 0.8333, 0.5, 0.4189], ["Ga", 0.0, 0.8333, 0.4189], ["Ga", 1.0, 0.3333, 0.4189], ["N", 0.0, 0.5, 0.4057], ["N", 0.1667, 0.8333, 0.4057], ["N", 0.0, 0.0, 0.4057], ["N", 0.1667, 0.3333, 0.4057], ["N", 0.3333, 0.6667, 0.4057], ["N", 0.3333, 0.1667, 0.4057], ["N", 0.5, 0.5, 0.4057], ["N", 0.6667, 0.8333, 0.4057], ["N", 0.5, 0.0, 0.4057], ["N", 0.6667, 0.3333, 0.4057], ["N", 0.8333, 0.6667, 0.4057], ["N", 0.8333, 0.1667, 0.4057], ["Ga", 0.0, 0.5, 0.3653], ["Ga", 0.1667, 0.8333, 0.3653], ["Ga", 0.0, 0.0, 0.3653], ["Ga", 0.1667, 0.3333, 0.3653], ["Ga", 0.3333, 0.6667, 0.3653], ["Ga", 0.3333, 0.1667, 0.3653], ["Ga", 0.5, 0.5, 0.3653], ["Ga", 0.6667, 0.8333, 0.3653], ["Ga", 0.5, 0.0, 0.3653], ["Ga", 0.6667, 0.3333, 0.3653], ["Ga", 0.8333, 0.6667, 0.3653], ["Ga", 0.8333, 0.1667, 0.3653], ["N", 0.1667, 0.6667, 0.352], ["N", 0.3333, 1.0, 0.352], ["N", 0.1667, 0.1667, 0.352], ["N", 0.3333, 0.5, 0.352], ["N", 0.5, 0.8333, 0.352], ["N", 0.5, 0.3333, 0.352], ["N", 0.6667, 0.6667, 0.352], ["N", 0.8333, 1.0, 0.352], ["N", 0.6667, 0.1667, 0.352], ["N", 0.8333, 0.5, 0.352], ["N", 0.0, 0.8333, 0.352], ["N", 1.0, 0.3333, 0.352], ["H", 0.3333, 1.0, 0.3309], ["H", 0.1667, 0.1667, 0.3309], ["H", 0.3333, 0.5, 0.3309], ["H", 0.5, 0.8333, 0.3309], ["H", 0.6667, 0.6667, 0.3309], ["H", 0.6667, 0.1667, 0.3309], ["H", 0.8333, 0.5, 0.3309], ["H", 0.0, 0.8333, 0.3309], ["H", 1.0, 0.3333, 0.3309], ["Ga", 0.0025, 0.4936, 0.0025], ["Ga", 0.1693, 0.8328, 0.0005], ["Ga", 0.997, 0.9974, 0.9965], ["Ga", 0.1696, 0.3282, 0.0013], ["Ga", 0.3318, 0.6589, 1.0], ["Ga", 0.331, 0.1558, 0.0005], ["Ga", 0.4943, 0.497, 0.9997], ["Ga", 0.6659, 0.8338, 0.0001], ["Ga", 0.4986, 1.0, 0.0006], ["Ga", 0.6715, 0.348, 0.0002], ["Ga", 0.8215, 0.647, 0.0001], ["Ga", 0.8355, 0.1686, 0.9997], ["N", 0.1671, 0.6639, 0.013], ["N", 0.3309, 0.9951, 0.0156], ["N", 0.1653, 0.1589, 0.0131], ["N", 0.3326, 0.4967, 0.0149], ["N", 0.4965, 0.8297, 0.0128], ["N", 0.4959, 0.3297, 0.0122], ["N", 0.6633, 0.6643, 0.0127], ["N", 0.8333, 0.0009, 0.0127], ["N", 0.6685, 0.1732, 0.0119], ["N", 0.8411, 0.4972, 0.0159], ["N", 0.9925, 0.8241, 0.0103], ["N", 0.0043, 0.329, 0.0143], ["Ga", 0.1673, 0.6668, 0.0536], ["Ga", 0.3332, 0.9996, 0.0545], ["Ga", 0.1662, 0.165, 0.0532], ["Ga", 0.3333, 0.4998, 0.0542], ["Ga", 0.4992, 0.8327, 0.0533], ["Ga", 0.4991, 0.3326, 0.0532], ["Ga", 0.6661, 0.6666, 0.0533], ["Ga", 0.8342, 0.0006, 0.053], ["Ga", 0.6673, 0.1679, 0.0529], ["Ga", 0.8342, 0.4997, 0.055], ["Ga", 0.999, 0.8326, 0.0523], ["Ga", 0.0006, 0.3324, 0.0541], ["N", 0.0, 0.5, 0.0669], ["N", 0.1667, 0.8333, 0.0669], ["N", 0.0, 0.0, 0.0669], ["N", 0.1667, 0.3333, 0.0669], ["N", 0.3333, 0.6667, 0.0669], ["N", 0.3333, 0.1667, 0.0669], ["N", 0.5, 0.5, 0.0669], ["N", 0.6667, 0.8333, 0.0669], ["N", 0.5, 0.0, 0.0669], ["N", 0.6667, 0.3333, 0.0669], ["N", 0.8333, 0.6667, 0.0669], ["N", 0.8333, 0.1667, 0.0669], ["Ga", 0.0, 0.5, 0.1074], ["Ga", 0.1667, 0.8333, 0.1074], ["Ga", 0.0, 0.0, 0.1074], ["Ga", 0.1667, 0.3333, 0.1074], ["Ga", 0.3333, 0.6667, 0.1074], ["Ga", 0.3333, 0.1667, 0.1074], ["Ga", 0.5, 0.5, 0.1074], ["Ga", 0.6667, 0.8333, 0.1074], ["Ga", 0.5, 0.0, 0.1074], ["Ga", 0.6667, 0.3333, 0.1074], ["Ga", 0.8333, 0.6667, 0.1074], ["Ga", 0.8333, 0.1667, 0.1074], ["N", 0.1667, 0.6667, 0.1206], ["N", 0.3333, 1.0, 0.1206], ["N", 0.1667, 0.1667, 0.1206], ["N", 0.3333, 0.5, 0.1206], ["N", 0.5, 0.8333, 0.1206], ["N", 0.5, 0.3333, 0.1206], ["N", 0.6667, 0.6667, 0.1206], ["N", 0.8333, 1.0, 0.1206], ["N", 0.6667, 0.1667, 0.1206], ["N", 0.8333, 0.5, 0.1206], ["N", 0.0, 0.8333, 0.1206], ["N", 1.0, 0.3333, 0.1206], ["Ga", 0.1667, 0.6667, 0.1611], ["Ga", 0.3333, 1.0, 0.1611], ["Ga", 0.1667, 0.1667, 0.1611], ["Ga", 0.3333, 0.5, 0.1611], ["Ga", 0.5, 0.8333, 0.1611], ["Ga", 0.5, 0.3333, 0.1611], ["Ga", 0.6667, 0.6667, 0.1611], ["Ga", 0.8333, 1.0, 0.1611], ["Ga", 0.6667, 0.1667, 0.1611], ["Ga", 0.8333, 0.5, 0.1611], ["Ga", 0.0, 0.8333, 0.1611], ["Ga", 1.0, 0.3333, 0.1611], ["N", 0.0, 0.5, 0.1743], ["N", 0.1667, 0.8333, 0.1743], ["N", 0.0, 0.0, 0.1743], ["N", 0.1667, 0.3333, 0.1743], ["N", 0.3333, 0.6667, 0.1743], ["N", 0.3333, 0.1667, 0.1743], ["N", 0.5, 0.5, 0.1743], ["N", 0.6667, 0.8333, 0.1743], ["N", 0.5, 0.0, 0.1743], ["N", 0.6667, 0.3333, 0.1743], ["N", 0.8333, 0.6667, 0.1743], ["N", 0.8333, 0.1667, 0.1743], ["Ga", 0.0, 0.5, 0.2148], ["Ga", 0.1667, 0.8333, 0.2148], ["Ga", 0.0, 0.0, 0.2148], ["Ga", 0.1667, 0.3333, 0.2148], ["Ga", 0.3333, 0.6667, 0.2148], ["Ga", 0.3333, 0.1667, 0.2148], ["Ga", 0.5, 0.5, 0.2148], ["Ga", 0.6667, 0.8333, 0.2148], ["Ga", 0.5, 0.0, 0.2148], ["Ga", 0.6667, 0.3333, 0.2148], ["Ga", 0.8333, 0.6667, 0.2148], ["Ga", 0.8333, 0.1667, 0.2148], ["N", 0.1667, 0.6667, 0.228], ["N", 0.3333, 1.0, 0.228], ["N", 0.1667, 0.1667, 0.228], ["N", 0.3333, 0.5, 0.228], ["N", 0.5, 0.8333, 0.228], ["N", 0.5, 0.3333, 0.228], ["N", 0.6667, 0.6667, 0.228], ["N", 0.8333, 1.0, 0.228], ["N", 0.6667, 0.1667, 0.228], ["N", 0.8333, 0.5, 0.228], ["N", 0.0, 0.8333, 0.228], ["N", 1.0, 0.3333, 0.228], ["H", 0.3333, 1.0, 0.2491], ["H", 0.1667, 0.1667, 0.2491], ["H", 0.3333, 0.5, 0.2491], ["H", 0.5, 0.8333, 0.2491], ["H", 0.6667, 0.6667, 0.2491], ["H", 0.6667, 0.1667, 0.2491], ["H", 0.8333, 0.5, 0.2491], ["H", 0.0, 0.8333, 0.2491], ["H", 1.0, 0.3333, 0.2491], ["O", 0.0987, 0.2422, 0.9114], ["O", 0.9115, 0.3406, 0.749], ["O", 0.852, 0.1194, 0.6158], ["O", 0.3168, 0.1086, 0.9628], ["O", 0.3076, 0.1956, 0.6149], ["In", 0.3788, 0.6784, 0.8729], ["O", 0.5088, 0.0995, 0.8097], ["O", 0.9213, 0.3454, 0.9222], ["O", 0.6636, 0.8627, 0.9636], ["O", 0.2289, 0.9268, 0.7443], ["O", 0.6553, 0.667, 0.6564], ["B", 0.1549, 0.7955, 0.8122], ["B", 0.8355, 0.0036, 0.8012], ["O", 0.8606, 0.2186, 0.9627], ["O", 0.0261, 0.0743, 0.6999], ["B", 0.2781, 0.8564, 0.7303], ["O", 0.3269, 0.7719, 0.9095], ["B", 0.5084, 0.5732, 0.7488], ["In", 0.8854, 0.5874, 0.8213], ["In", 0.8221, 0.2608, 0.791], ["O", 0.9928, 0.476, 0.9637], ["O", 0.2865, 0.1649, 0.8983], ["O", 0.656, 0.3111, 0.6177], ["O", 0.0935, 0.9903, 0.6596], ["O", 0.2714, 0.3567, 0.6735], ["B", 0.2003, 0.3783, 0.9036], ["In", 0.1799, 0.1499, 0.9397], ["B", 0.1826, 0.0765, 0.8802], ["In", 0.7262, 0.8907, 0.7487], ["In", 0.1704, 0.6639, 0.9403], ["O", 0.6354, 0.6725, 0.745], ["O", 0.3351, 0.706, 0.6177], ["B", 0.042, 0.5618, 0.6942], ["B", 0.926, 0.1232, 0.7086], ["O", 0.1039, 0.9318, 0.8833], ["O", 0.8026, 0.0315, 0.7178], ["O", 0.7589, 0.859, 0.7943], ["O", 0.0758, 0.8156, 0.8326], ["O", 0.2291, 0.3592, 0.8077], ["O", 0.2293, 0.3884, 0.7357], ["In", 0.9592, 0.9198, 0.8495], ["B", 0.8092, 0.4703, 0.6684], ["O", 0.1337, 0.8912, 0.618], ["O", 0.931, 0.8929, 0.7491], ["O", 0.2926, 0.8866, 0.8069], ["O", 0.9814, 0.2637, 0.7075], ["O", 0.2845, 0.748, 0.745], ["O", 0.6999, 0.3396, 0.6654], ["In", 0.8781, 0.1454, 0.9074], ["O", 0.0239, 0.4848, 0.6192], ["B", 0.3612, 0.029, 0.8077], ["O", 0.7139, 0.2297, 0.8847], ["B", 0.7544, 0.6465, 0.6428], ["B", 0.3797, 0.8312, 0.6304], ["In", 0.493, 0.188, 0.8907], ["O", 0.6279, 0.3903, 0.9106], ["O", 0.4429, 0.9811, 0.8824], ["B", 0.4931, 0.5253, 0.8273], ["O", 0.5911, 0.7869, 0.8776], ["O", 0.2234, 0.6813, 0.853], ["B", 0.53, 0.5826, 0.6685], ["O", 0.3939, 0.6131, 0.752], ["In", 0.3649, 0.2905, 0.792], ["B", 0.2681, 0.7965, 0.6807], ["B", 0.7763, 0.2222, 0.8608], ["O", 0.9298, 0.0529, 0.8214], ["O", 0.7054, 0.9406, 0.9172], ["In", 0.1338, 0.0297, 0.7316], ["B", 0.9251, 0.3462, 0.9507], ["B", 0.9791, 0.36, 0.7244], ["O", 0.0174, 0.6373, 0.9126], ["O", 0.9079, 0.4803, 0.6868], ["O", 0.707, 0.7335, 0.9281], ["O", 0.8998, 0.2249, 0.8649], ["O", 0.3414, 0.2754, 0.7117], ["B", 0.1108, 0.4417, 0.6296], ["B", 0.9325, 0.0827, 0.6291], ["In", 0.1031, 0.7366, 0.8742], ["B", 0.0859, 0.9639, 0.631], ["O", 0.0799, 0.672, 0.7981], ["O", 0.2204, 0.847, 0.9635], ["B", 0.6932, 0.8401, 0.9382], ["O", 0.1337, 0.6854, 0.6833], ["O", 0.1673, 0.484, 0.6559], ["B", 0.61, 0.3109, 0.6435], ["B", 0.4156, 0.3104, 0.6265], ["O", 0.7167, 0.2111, 0.8348], ["B", 0.3178, 0.3222, 0.7374], ["O", 0.1706, 0.487, 0.7739], ["O", 0.4758, 0.0155, 0.9646], ["O", 0.8407, 0.9563, 0.8799], ["O", 0.8012, 0.0737, 0.7825], ["B", 0.3088, 0.4738, 0.9524], ["In", 0.8362, 0.4519, 0.8992], ["B", 0.7057, 0.8817, 0.8897], ["In", 0.618, 0.5287, 0.9372], ["O", 0.8984, 0.56, 0.8623], ["B", 0.378, 0.3683, 0.6899], ["O", 0.0223, 0.3608, 0.8118], ["O", 0.249, 0.2052, 0.7559], ["O", 0.535, 0.4652, 0.8104], ["O", 0.3437, 0.834, 0.6577], ["B", 0.1419, 0.4022, 0.7973], ["O", 0.9478, 0.0943, 0.6573], ["O", 0.2906, 0.0982, 0.8069], ["O", 0.5101, 0.4827, 0.6883], ["O", 0.4512, 0.5003, 0.9617], ["O", 0.4726, 0.4452, 0.6172], ["O", 0.8463, 0.7076, 0.7825], ["O", 0.3507, 0.9926, 0.9244], ["O", 0.4624, 0.9586, 0.6184], ["B", 0.9084, 0.7612, 0.7561], ["B", 0.2841, 0.4797, 0.663], ["In", 0.9986, 0.5575, 0.761], ["O", 0.2999, 0.4706, 0.9221], ["O", 0.8205, 0.5857, 0.6558], ["O", 0.8195, 0.4407, 0.7902], ["O", 0.715, 0.502, 0.9722], ["O", 0.0021, 0.0144, 0.6166], ["O", 0.0707, 0.5052, 0.7185], ["O", 0.2902, 0.5928, 0.9629], ["B", 0.378, 0.9143, 0.9057], ["O", 0.9998, 0.0169, 0.9594], ["B", 0.4096, 0.7569, 0.7501], ["O", 0.7971, 0.7046, 0.6174], ["B", 0.5728, 0.1833, 0.8322], ["O", 0.4794, 0.2894, 0.6494], ["In", 0.0918, 0.2777, 0.8457], ["B", 0.7993, 0.764, 0.8018], ["O", 0.1481, 0.354, 0.6168], ["O", 0.1382, 0.1253, 0.8583], ["B", 0.2562, 0.4917, 0.7526], ["O", 0.2058, 0.3374, 0.9636], ["O", 0.4438, 0.5779, 0.8429], ["O", 0.324, 0.8817, 0.7037], ["O", 0.5193, 0.239, 0.8488], ["B", 0.0283, 0.0544, 0.6712], ["O", 0.4154, 0.5965, 0.6625], ["O", 0.2081, 0.4261, 0.8774], ["O", 0.952, 0.6904, 0.7409], ["O", 0.4513, 0.4308, 0.7525], ["O", 0.5311, 0.8676, 0.7531], ["B", 0.3478, 0.9907, 0.954], ["O", 0.8006, 0.7291, 0.8286]]}, "structure_after_r2scan": {"lattice_angstrom": [[9.567, 5.524, 0.0], [-9.567, 5.524, 0.0], [0.0, 0.0, 48.375]], "sites_fractional": [["Ga", 0.9994, 0.4978, 0.582], ["Ga", 0.162, 0.8414, 0.582], ["Ga", 0.9988, 0.0003, 0.577], ["Ga", 0.1628, 0.3361, 0.5798], ["Ga", 0.3299, 0.6733, 0.5809], ["Ga", 0.3304, 0.1692, 0.5789], ["Ga", 0.491, 0.4923, 0.5805], ["Ga", 0.6627, 0.8297, 0.5732], ["Ga", 0.4977, 0.9995, 0.5811], ["Ga", 0.6637, 0.3313, 0.5805], ["Ga", 0.8293, 0.6666, 0.5812], ["Ga", 0.8344, 0.1646, 0.5803], ["N", 0.1613, 0.6722, 0.568], ["N", 0.3313, 0.0014, 0.5672], ["N", 0.1628, 0.1693, 0.5658], ["N", 0.3311, 0.5054, 0.5673], ["N", 0.4989, 0.8345, 0.5658], ["N", 0.4999, 0.3324, 0.5656], ["N", 0.6595, 0.6603, 0.567], ["N", 0.8303, 0.9962, 0.5655], ["N", 0.6667, 0.1641, 0.5679], ["N", 0.8329, 0.5011, 0.5685], ["N", 0.994, 0.8316, 0.5664], ["N", 0.9946, 0.3317, 0.566], ["Ga", 0.1652, 0.6675, 0.5275], ["Ga", 0.3327, 0.9998, 0.5269], ["Ga", 0.1671, 0.1682, 0.5259], ["Ga", 0.3332, 0.5011, 0.527], ["Ga", 0.498, 0.8334, 0.5257], ["Ga", 0.5004, 0.3331, 0.5261], ["Ga", 0.6657, 0.6637, 0.526], ["Ga", 0.8341, 0.0012, 0.5252], ["Ga", 0.6666, 0.1663, 0.5272], ["Ga", 0.834, 0.5, 0.5275], ["Ga", 0.9997, 0.8323, 0.5263], ["Ga", 0.9995, 0.3337, 0.5264], ["N", 0.0, 0.5, 0.5131], ["N", 0.1667, 0.8333, 0.5131], ["N", 0.0, 0.0, 0.5131], ["N", 0.1667, 0.3333, 0.5131], ["N", 0.3333, 0.6667, 0.5131], ["N", 0.3333, 0.1667, 0.5131], ["N", 0.5, 0.5, 0.5131], ["N", 0.6667, 0.8333, 0.5131], ["N", 0.5, 0.0, 0.5131], ["N", 0.6667, 0.3333, 0.5131], ["N", 0.8333, 0.6667, 0.5131], ["N", 0.8333, 0.1667, 0.5131], ["Ga", 0.0, 0.5, 0.4726], ["Ga", 0.1667, 0.8333, 0.4726], ["Ga", 0.0, 0.0, 0.4726], ["Ga", 0.1667, 0.3333, 0.4726], ["Ga", 0.3333, 0.6667, 0.4726], ["Ga", 0.3333, 0.1667, 0.4726], ["Ga", 0.5, 0.5, 0.4726], ["Ga", 0.6667, 0.8333, 0.4726], ["Ga", 0.5, 0.0, 0.4726], ["Ga", 0.6667, 0.3333, 0.4726], ["Ga", 0.8333, 0.6667, 0.4726], ["Ga", 0.8333, 0.1667, 0.4726], ["N", 0.1667, 0.6667, 0.4594], ["N", 0.3333, 1.0, 0.4594], ["N", 0.1667, 0.1667, 0.4594], ["N", 0.3333, 0.5, 0.4594], ["N", 0.5, 0.8333, 0.4594], ["N", 0.5, 0.3333, 0.4594], ["N", 0.6667, 0.6667, 0.4594], ["N", 0.8333, 1.0, 0.4594], ["N", 0.6667, 0.1667, 0.4594], ["N", 0.8333, 0.5, 0.4594], ["N", 0.0, 0.8333, 0.4594], ["N", 1.0, 0.3333, 0.4594], ["Ga", 0.1667, 0.6667, 0.4189], ["Ga", 0.3333, 1.0, 0.4189], ["Ga", 0.1667, 0.1667, 0.4189], ["Ga", 0.3333, 0.5, 0.4189], ["Ga", 0.5, 0.8333, 0.4189], ["Ga", 0.5, 0.3333, 0.4189], ["Ga", 0.6667, 0.6667, 0.4189], ["Ga", 0.8333, 1.0, 0.4189], ["Ga", 0.6667, 0.1667, 0.4189], ["Ga", 0.8333, 0.5, 0.4189], ["Ga", 0.0, 0.8333, 0.4189], ["Ga", 1.0, 0.3333, 0.4189], ["N", 0.0, 0.5, 0.4057], ["N", 0.1667, 0.8333, 0.4057], ["N", 0.0, 0.0, 0.4057], ["N", 0.1667, 0.3333, 0.4057], ["N", 0.3333, 0.6667, 0.4057], ["N", 0.3333, 0.1667, 0.4057], ["N", 0.5, 0.5, 0.4057], ["N", 0.6667, 0.8333, 0.4057], ["N", 0.5, 0.0, 0.4057], ["N", 0.6667, 0.3333, 0.4057], ["N", 0.8333, 0.6667, 0.4057], ["N", 0.8333, 0.1667, 0.4057], ["Ga", 0.0, 0.5, 0.3653], ["Ga", 0.1667, 0.8333, 0.3653], ["Ga", 0.0, 0.0, 0.3653], ["Ga", 0.1667, 0.3333, 0.3653], ["Ga", 0.3333, 0.6667, 0.3653], ["Ga", 0.3333, 0.1667, 0.3653], ["Ga", 0.5, 0.5, 0.3653], ["Ga", 0.6667, 0.8333, 0.3653], ["Ga", 0.5, 0.0, 0.3653], ["Ga", 0.6667, 0.3333, 0.3653], ["Ga", 0.8333, 0.6667, 0.3653], ["Ga", 0.8333, 0.1667, 0.3653], ["N", 0.1667, 0.6667, 0.352], ["N", 0.3333, 1.0, 0.352], ["N", 0.1667, 0.1667, 0.352], ["N", 0.3333, 0.5, 0.352], ["N", 0.5, 0.8333, 0.352], ["N", 0.5, 0.3333, 0.352], ["N", 0.6667, 0.6667, 0.352], ["N", 0.8333, 1.0, 0.352], ["N", 0.6667, 0.1667, 0.352], ["N", 0.8333, 0.5, 0.352], ["N", 0.0, 0.8333, 0.352], ["N", 1.0, 0.3333, 0.352], ["H", 0.3333, 1.0, 0.3309], ["H", 0.1667, 0.1667, 0.3309], ["H", 0.3333, 0.5, 0.3309], ["H", 0.5, 0.8333, 0.3309], ["H", 0.6667, 0.6667, 0.3309], ["H", 0.6667, 0.1667, 0.3309], ["H", 0.8333, 0.5, 0.3309], ["H", 0.0, 0.8333, 0.3309], ["H", 1.0, 0.3333, 0.3309], ["Ga", 0.0055, 0.4969, 0.0027], ["Ga", 0.1731, 0.8362, 0.0005], ["Ga", 0.0003, 0.0011, 0.9962], ["Ga", 0.1735, 0.3316, 0.0011], ["Ga", 0.336, 0.6617, 0.0005], ["Ga", 0.3349, 0.1593, 0.0007], ["Ga", 0.4986, 0.5001, 0.0], ["Ga", 0.6697, 0.8369, 0.0002], ["Ga", 0.5024, 0.003, 0.0006], ["Ga", 0.675, 0.3501, 0.0002], ["Ga", 0.8251, 0.6494, 0.0001], ["Ga", 0.8389, 0.1723, 0.9992], ["N", 0.171, 0.6672, 0.013], ["N", 0.3346, 0.9983, 0.0156], ["N", 0.1687, 0.1621, 0.0129], ["N", 0.3361, 0.499, 0.0149], ["N", 0.5004, 0.8327, 0.0128], ["N", 0.4998, 0.3328, 0.0123], ["N", 0.6672, 0.6671, 0.0126], ["N", 0.8372, 0.0045, 0.0124], ["N", 0.6722, 0.1757, 0.0119], ["N", 0.8439, 0.4994, 0.0161], ["N", 0.9961, 0.8275, 0.0099], ["N", 0.0079, 0.332, 0.0141], ["Ga", 0.1676, 0.6672, 0.0537], ["Ga", 0.3336, 1.0, 0.0546], ["Ga", 0.1664, 0.1655, 0.0532], ["Ga", 0.3335, 0.4998, 0.0544], ["Ga", 0.4998, 0.8332, 0.0534], ["Ga", 0.4995, 0.333, 0.0534], ["Ga", 0.6665, 0.667, 0.0534], ["Ga", 0.8348, 0.0013, 0.0529], ["Ga", 0.6679, 0.1684, 0.0529], ["Ga", 0.8345, 0.4999, 0.0552], ["Ga", 0.9992, 0.833, 0.0522], ["Ga", 0.0009, 0.3326, 0.054], ["N", 0.0, 0.5, 0.0669], ["N", 0.1667, 0.8333, 0.0669], ["N", 0.0, 0.0, 0.0669], ["N", 0.1667, 0.3333, 0.0669], ["N", 0.3333, 0.6667, 0.0669], ["N", 0.3333, 0.1667, 0.0669], ["N", 0.5, 0.5, 0.0669], ["N", 0.6667, 0.8333, 0.0669], ["N", 0.5, 0.0, 0.0669], ["N", 0.6667, 0.3333, 0.0669], ["N", 0.8333, 0.6667, 0.0669], ["N", 0.8333, 0.1667, 0.0669], ["Ga", 0.0, 0.5, 0.1074], ["Ga", 0.1667, 0.8333, 0.1074], ["Ga", 0.0, 0.0, 0.1074], ["Ga", 0.1667, 0.3333, 0.1074], ["Ga", 0.3333, 0.6667, 0.1074], ["Ga", 0.3333, 0.1667, 0.1074], ["Ga", 0.5, 0.5, 0.1074], ["Ga", 0.6667, 0.8333, 0.1074], ["Ga", 0.5, 0.0, 0.1074], ["Ga", 0.6667, 0.3333, 0.1074], ["Ga", 0.8333, 0.6667, 0.1074], ["Ga", 0.8333, 0.1667, 0.1074], ["N", 0.1667, 0.6667, 0.1206], ["N", 0.3333, 1.0, 0.1206], ["N", 0.1667, 0.1667, 0.1206], ["N", 0.3333, 0.5, 0.1206], ["N", 0.5, 0.8333, 0.1206], ["N", 0.5, 0.3333, 0.1206], ["N", 0.6667, 0.6667, 0.1206], ["N", 0.8333, 1.0, 0.1206], ["N", 0.6667, 0.1667, 0.1206], ["N", 0.8333, 0.5, 0.1206], ["N", 0.0, 0.8333, 0.1206], ["N", 1.0, 0.3333, 0.1206], ["Ga", 0.1667, 0.6667, 0.1611], ["Ga", 0.3333, 1.0, 0.1611], ["Ga", 0.1667, 0.1667, 0.1611], ["Ga", 0.3333, 0.5, 0.1611], ["Ga", 0.5, 0.8333, 0.1611], ["Ga", 0.5, 0.3333, 0.1611], ["Ga", 0.6667, 0.6667, 0.1611], ["Ga", 0.8333, 1.0, 0.1611], ["Ga", 0.6667, 0.1667, 0.1611], ["Ga", 0.8333, 0.5, 0.1611], ["Ga", 0.0, 0.8333, 0.1611], ["Ga", 1.0, 0.3333, 0.1611], ["N", 0.0, 0.5, 0.1743], ["N", 0.1667, 0.8333, 0.1743], ["N", 0.0, 0.0, 0.1743], ["N", 0.1667, 0.3333, 0.1743], ["N", 0.3333, 0.6667, 0.1743], ["N", 0.3333, 0.1667, 0.1743], ["N", 0.5, 0.5, 0.1743], ["N", 0.6667, 0.8333, 0.1743], ["N", 0.5, 0.0, 0.1743], ["N", 0.6667, 0.3333, 0.1743], ["N", 0.8333, 0.6667, 0.1743], ["N", 0.8333, 0.1667, 0.1743], ["Ga", 0.0, 0.5, 0.2148], ["Ga", 0.1667, 0.8333, 0.2148], ["Ga", 0.0, 0.0, 0.2148], ["Ga", 0.1667, 0.3333, 0.2148], ["Ga", 0.3333, 0.6667, 0.2148], ["Ga", 0.3333, 0.1667, 0.2148], ["Ga", 0.5, 0.5, 0.2148], ["Ga", 0.6667, 0.8333, 0.2148], ["Ga", 0.5, 0.0, 0.2148], ["Ga", 0.6667, 0.3333, 0.2148], ["Ga", 0.8333, 0.6667, 0.2148], ["Ga", 0.8333, 0.1667, 0.2148], ["N", 0.1667, 0.6667, 0.228], ["N", 0.3333, 1.0, 0.228], ["N", 0.1667, 0.1667, 0.228], ["N", 0.3333, 0.5, 0.228], ["N", 0.5, 0.8333, 0.228], ["N", 0.5, 0.3333, 0.228], ["N", 0.6667, 0.6667, 0.228], ["N", 0.8333, 1.0, 0.228], ["N", 0.6667, 0.1667, 0.228], ["N", 0.8333, 0.5, 0.228], ["N", 0.0, 0.8333, 0.228], ["N", 1.0, 0.3333, 0.228], ["H", 0.3333, 1.0, 0.2491], ["H", 0.1667, 0.1667, 0.2491], ["H", 0.3333, 0.5, 0.2491], ["H", 0.5, 0.8333, 0.2491], ["H", 0.6667, 0.6667, 0.2491], ["H", 0.6667, 0.1667, 0.2491], ["H", 0.8333, 0.5, 0.2491], ["H", 0.0, 0.8333, 0.2491], ["H", 1.0, 0.3333, 0.2491], ["O", 0.1181, 0.2551, 0.9096], ["O", 0.9661, 0.3806, 0.7498], ["O", 0.8635, 0.1281, 0.6162], ["O", 0.3229, 0.1149, 0.9627], ["O", 0.3206, 0.2009, 0.6155], ["In", 0.4001, 0.6943, 0.8735], ["O", 0.5451, 0.133, 0.8079], ["O", 0.9409, 0.3587, 0.922], ["O", 0.6693, 0.8678, 0.9635], ["O", 0.2976, 0.9903, 0.7449], ["O", 0.6636, 0.6896, 0.6522], ["B", 0.1931, 0.8232, 0.8139], ["B", 0.8763, 0.0379, 0.8006], ["O", 0.8667, 0.2275, 0.9622], ["O", 0.07, 0.1129, 0.6991], ["B", 0.3167, 0.8982, 0.7302], ["O", 0.3452, 0.7823, 0.9106], ["B", 0.5545, 0.617, 0.7489], ["In", 0.9233, 0.6168, 0.8215], ["In", 0.8621, 0.2968, 0.7902], ["O", 0.0027, 0.4852, 0.9638], ["O", 0.3124, 0.1831, 0.8986], ["O", 0.6703, 0.3228, 0.6176], ["O", 0.1188, 0.0127, 0.659], ["O", 0.2913, 0.3726, 0.6726], ["B", 0.2232, 0.3918, 0.9027], ["In", 0.1891, 0.1601, 0.9399], ["B", 0.2076, 0.0963, 0.8808], ["In", 0.7763, 0.9316, 0.7474], ["In", 0.1848, 0.6724, 0.9411], ["O", 0.6828, 0.7126, 0.7447], ["O", 0.3314, 0.7188, 0.617], ["B", 0.0584, 0.5898, 0.6934], ["B", 0.9737, 0.1647, 0.7081], ["O", 0.1224, 0.9516, 0.8845], ["O", 0.8496, 0.0748, 0.7174], ["O", 0.8033, 0.8948, 0.7929], ["O", 0.1095, 0.841, 0.8336], ["O", 0.262, 0.3856, 0.8088], ["O", 0.278, 0.4438, 0.7347], ["In", 0.9855, 0.9425, 0.8501], ["B", 0.8207, 0.4899, 0.6703], ["O", 0.1463, 0.9032, 0.6176], ["O", 0.986, 0.9393, 0.7483], ["O", 0.3303, 0.917, 0.8087], ["O", 0.0299, 0.3057, 0.7072], ["O", 0.3332, 0.7941, 0.7446], ["O", 0.7204, 0.3576, 0.665], ["In", 0.8952, 0.1601, 0.9064], ["O", 0.0266, 0.4854, 0.6188], ["B", 0.3965, 0.0592, 0.8068], ["O", 0.741, 0.2467, 0.8839], ["B", 0.7663, 0.6608, 0.6428], ["B", 0.3913, 0.8448, 0.6301], ["In", 0.5166, 0.2009, 0.8913], ["O", 0.6479, 0.4041, 0.9103], ["O", 0.4764, 0.9956, 0.8852], ["B", 0.52, 0.5705, 0.8249], ["O", 0.6094, 0.7792, 0.8811], ["O", 0.2469, 0.7051, 0.8544], ["B", 0.542, 0.605, 0.6654], ["O", 0.4444, 0.6618, 0.7528], ["In", 0.4007, 0.3225, 0.7923], ["B", 0.2776, 0.8157, 0.6791], ["B", 0.8072, 0.2469, 0.86], ["O", 0.9677, 0.0834, 0.8215], ["O", 0.7309, 0.9504, 0.9176], ["In", 0.1908, 0.0795, 0.7303], ["B", 0.9365, 0.3561, 0.9506], ["B", 0.0259, 0.4007, 0.7242], ["O", 0.0353, 0.6513, 0.9132], ["O", 0.9214, 0.503, 0.6889], ["O", 0.7355, 0.7463, 0.9302], ["O", 0.9303, 0.2493, 0.864], ["O", 0.373, 0.3106, 0.7122], ["B", 0.1147, 0.4446, 0.6293], ["B", 0.9477, 0.0963, 0.6294], ["In", 0.1258, 0.7576, 0.876], ["B", 0.1024, 0.9788, 0.6308], ["O", 0.1202, 0.7008, 0.7992], ["O", 0.2277, 0.8542, 0.9635], ["B", 0.713, 0.8498, 0.9392], ["O", 0.1423, 0.7058, 0.6793], ["O", 0.1738, 0.4895, 0.6555], ["B", 0.6267, 0.3237, 0.6435], ["B", 0.4279, 0.3169, 0.6269], ["O", 0.7504, 0.2422, 0.8339], ["B", 0.3567, 0.3686, 0.7376], ["O", 0.2237, 0.5301, 0.7756], ["O", 0.4827, 0.0233, 0.9646], ["O", 0.8526, 0.9709, 0.8781], ["O", 0.845, 0.1106, 0.7821], ["B", 0.3213, 0.4822, 0.9524], ["In", 0.8568, 0.4686, 0.8991], ["B", 0.7245, 0.8877, 0.8906], ["In", 0.631, 0.5383, 0.9375], ["O", 0.922, 0.5813, 0.8625], ["B", 0.4018, 0.395, 0.6889], ["O", 0.0599, 0.3956, 0.8113], ["O", 0.2827, 0.2535, 0.7564], ["O", 0.563, 0.4983, 0.8119], ["O", 0.3652, 0.8534, 0.6579], ["B", 0.1828, 0.4378, 0.7979], ["O", 0.9729, 0.117, 0.6574], ["O", 0.3239, 0.1257, 0.8045], ["O", 0.5306, 0.5118, 0.6862], ["O", 0.4616, 0.506, 0.9617], ["O", 0.4814, 0.4509, 0.6173], ["O", 0.9006, 0.7518, 0.7813], ["O", 0.3587, 0.9991, 0.9244], ["O", 0.4807, 0.9698, 0.6179], ["B", 0.9687, 0.8112, 0.7557], ["B", 0.2944, 0.4911, 0.6617], ["In", 0.042, 0.5951, 0.7613], ["O", 0.3169, 0.4818, 0.9221], ["O", 0.8221, 0.6059, 0.6607], ["O", 0.8566, 0.4759, 0.7891], ["O", 0.7223, 0.504, 0.972], ["O", 0.0125, 0.0232, 0.6168], ["O", 0.1038, 0.5453, 0.7172], ["O", 0.3024, 0.6002, 0.9629], ["B", 0.3989, 0.9252, 0.9073], ["O", 0.0066, 0.0271, 0.9589], ["B", 0.4595, 0.8047, 0.7493], ["O", 0.8189, 0.7037, 0.6173], ["B", 0.605, 0.2086, 0.8315], ["O", 0.4953, 0.2999, 0.6498], ["In", 0.1198, 0.2964, 0.8447], ["B", 0.8441, 0.7999, 0.8003], ["O", 0.1553, 0.3589, 0.6167], ["O", 0.1672, 0.1445, 0.8583], ["B", 0.307, 0.5406, 0.7536], ["O", 0.2152, 0.3451, 0.9632], ["O", 0.4715, 0.6385, 0.8359], ["O", 0.3223, 0.9001, 0.7024], ["O", 0.5426, 0.2499, 0.8493], ["B", 0.0589, 0.0817, 0.6707], ["O", 0.423, 0.611, 0.6597], ["O", 0.2411, 0.4435, 0.8764], ["O", 0.0199, 0.7439, 0.7414], ["O", 0.493, 0.4738, 0.7522], ["O", 0.5826, 0.9148, 0.7503], ["B", 0.3544, 0.9982, 0.9541], ["O", 0.8365, 0.7581, 0.8269]]}, "definitions": "The barrier for holes is the channel's valence edge less the insulator's, and that for electrons is the insulator's conduction edge less the channel's. By our own rule, the glass's valence edge passes over one filled level for every 20 anions, which in oxides usually puts it 0.2 to 0.7 eV under the highest, and with nitrogen can put it further. Its conduction edge passes over up to as many empty levels that are spread over fewer than ten atoms.", "run_times": ["r²SCAN and HSE06 on the channel's crystal (4 atoms): 11 s on 16 vCPUs (Intel Xeon).", "melt, quench and vibrations of the glass with PET-MAD, 6 runs (125 atoms): 3,829 to 4,090 s each on 4 vCPUs (AMD EPYC).", "r²SCAN relaxation of the glass in the DFT code, 6 runs (125 atoms): 178 to 746 s each on 16 vCPUs (AMD EPYC).", "levels of the glass in the DFT code, once with HSE06 and twice with dielectric-dependent PBE0, 6 runs (125 atoms): 218 to 425 s each on 16 vCPUs (AMD EPYC, Intel Xeon).", "melt and quench of the insulator on the channel with PET-MAD, 10 runs (312 atoms): 775 to 1,679 s each on 16 vCPUs (AMD EPYC, Intel Xeon).", "r²SCAN relaxation of the stack in the DFT code, 10 runs (402 atoms): 440 to 1,027 s each on 16 vCPUs (AMD EPYC, Intel Xeon)."]}